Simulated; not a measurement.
{"material": "amorphous Y₀.₆Mg₀.₄O₁.₃ on GaN", "family": "amorphous insulators on GaN and silicon carbide", "design": {"channel": "GaN", "host": "Y", "guest": "Mg", "share": 0.4, "nitrogen": 0}, "what": "one periodic stack of amorphous Y₀.₆Mg₀.₄O₁.₃ and GaN(0001), with two interfaces", "formula": "Ga120Mg20Y30H18N120O74", "method": "Quenched from the melt with the learned potential PET-MAD, and partly relaxed in r²SCAN with the channel's inner planes held. The barriers use this stack's line-up, HSE06 edges for the channel, and dielectric-dependent PBE0 edges for the vibrating glass. The channel is two mirrored halves, whose backs are capped with hydrogen and face each other across a gap.", "check_against_measurements": {"summary": "Barriers for holes were compared with 18 photoemission values from three groups, mostly of simple oxides on GaN. A change of insulator within one group's values was 0.63 eV off, against 1.03 eV for predicting no change, but among the metal oxides alone it was hardly better than predicting no change. Barriers for electrons failed the same check (1.6 eV off, no better than no change), and oxynitrides, the interface's own dipole and the other properties are unchecked.", "properties": {"barrier for holes": {"bar": "missed, with an error in a change of 0.63 eV, where 0.5 was allowed and predicting no change gives 1.03", "least_change_taken_as_resolved": "0.65 eV"}}, "failed": {"barrier for electrons": "an error in a change of 1.63 eV, against a bar of 0.50 and 1.60 for predicting no change"}}, "known_limit": "Against 12 measured cases on GaN and SiC, ten of this method's conduction edges were within about 0.8 eV, as often high as low. MgO's was about 3 eV too low, and that of an oxide of Al and Ti 1.5 eV too high. So a change in the barrier for electrons between insulators was no better than predicting none.", "caveats": ["By our own rule, a cell is partly crystallised if its cations' strongest Bragg peak is over half a perfect crystal's. Glassy ones have 0.15 to 0.4 of it, and some lie between.", "The hybrid's gaps of these glasses can miss those of real films by about 2 eV either way. Silica's is 9.9 eV against a measured 8.9 (Afanas'ev and Stesmans, 2000), and MgO's barriers on GaN are 2.3 eV for holes and 0.1 for electrons, against a measured 1.2 and 2.8 (Supardan and colleagues, 2019)."], "quench_ps": 13.8, "partly_crystallised": false, "strongest_bragg_peak_of_the_cations": 0.239, "barriers_ev": {"electrons": 1.526, "holes": 0.9}, "r2scan_gap_at_one_k_point_ev": 1.921, "largest_force_left_ev_angstrom": 0.252, "structure_from_learned_potential": {"lattice_angstrom": [[9.567, 5.524, 0.0], [-9.567, 5.524, 0.0], [0.0, 0.0, 47.501]], "sites_fractional": [["Ga", 0.0019, 0.5018, 0.5898], ["Ga", 0.1731, 0.842, 0.5896], ["Ga", 0.001, 0.9983, 0.5816], ["Ga", 0.1647, 0.3341, 0.5927], ["Ga", 0.3345, 0.6674, 0.5835], ["Ga", 0.3433, 0.1744, 0.5915], ["Ga", 0.5049, 0.508, 0.5915], ["Ga", 0.6661, 0.8339, 0.5924], ["Ga", 0.4998, 0.0031, 0.5928], ["Ga", 0.6745, 0.3368, 0.5952], ["Ga", 0.8306, 0.663, 0.5911], ["Ga", 0.8338, 0.1662, 0.5906], ["N", 0.1692, 0.6717, 0.5765], ["N", 0.3386, 0.0069, 0.5767], ["N", 0.1702, 0.1687, 0.5776], ["N", 0.3306, 0.4977, 0.577], ["N", 0.5016, 0.8366, 0.5775], ["N", 0.5097, 0.3417, 0.5784], ["N", 0.6701, 0.6727, 0.5769], ["N", 0.8328, 0.9987, 0.5766], ["N", 0.667, 0.1677, 0.5784], ["N", 0.8345, 0.4997, 0.5771], ["N", 0.9998, 0.8303, 0.5764], ["N", 0.0014, 0.3333, 0.5771], ["Ga", 0.1654, 0.6668, 0.535], ["Ga", 0.335, 0.0016, 0.5361], ["Ga", 0.1699, 0.1694, 0.5355], ["Ga", 0.3333, 0.498, 0.5355], ["Ga", 0.5021, 0.836, 0.5357], ["Ga", 0.5031, 0.335, 0.5371], ["Ga", 0.6672, 0.6675, 0.5363], ["Ga", 0.8309, 0.9998, 0.5351], ["Ga", 0.6662, 0.1679, 0.5371], ["Ga", 0.832, 0.4986, 0.5364], ["Ga", 0.9993, 0.8301, 0.5349], ["Ga", 0.0003, 0.3331, 0.5363], ["N", 0.0, 0.5, 0.5225], ["N", 0.1667, 0.8333, 0.5225], ["N", 0.0, 0.0, 0.5225], ["N", 0.1667, 0.3333, 0.5225], ["N", 0.3333, 0.6667, 0.5225], ["N", 0.3333, 0.1667, 0.5225], ["N", 0.5, 0.5, 0.5225], ["N", 0.6667, 0.8333, 0.5225], ["N", 0.5, 0.0, 0.5225], ["N", 0.6667, 0.3333, 0.5225], ["N", 0.8333, 0.6667, 0.5225], ["N", 0.8333, 0.1667, 0.5225], ["Ga", 0.0, 0.5, 0.4813], ["Ga", 0.1667, 0.8333, 0.4813], ["Ga", 0.0, 0.0, 0.4813], ["Ga", 0.1667, 0.3333, 0.4813], ["Ga", 0.3333, 0.6667, 0.4813], ["Ga", 0.3333, 0.1667, 0.4813], ["Ga", 0.5, 0.5, 0.4813], ["Ga", 0.6667, 0.8333, 0.4813], ["Ga", 0.5, 0.0, 0.4813], ["Ga", 0.6667, 0.3333, 0.4813], ["Ga", 0.8333, 0.6667, 0.4813], ["Ga", 0.8333, 0.1667, 0.4813], ["N", 0.1667, 0.6667, 0.4678], ["N", 0.3333, 1.0, 0.4678], ["N", 0.1667, 0.1667, 0.4678], ["N", 0.3333, 0.5, 0.4678], ["N", 0.5, 0.8333, 0.4678], ["N", 0.5, 0.3333, 0.4678], ["N", 0.6667, 0.6667, 0.4678], ["N", 0.8333, 1.0, 0.4678], ["N", 0.6667, 0.1667, 0.4678], ["N", 0.8333, 0.5, 0.4678], ["N", 0.0, 0.8333, 0.4678], ["N", 1.0, 0.3333, 0.4678], ["Ga", 0.1667, 0.6667, 0.4266], ["Ga", 0.3333, 1.0, 0.4266], ["Ga", 0.1667, 0.1667, 0.4266], ["Ga", 0.3333, 0.5, 0.4266], ["Ga", 0.5, 0.8333, 0.4266], ["Ga", 0.5, 0.3333, 0.4266], ["Ga", 0.6667, 0.6667, 0.4266], ["Ga", 0.8333, 1.0, 0.4266], ["Ga", 0.6667, 0.1667, 0.4266], ["Ga", 0.8333, 0.5, 0.4266], ["Ga", 0.0, 0.8333, 0.4266], ["Ga", 1.0, 0.3333, 0.4266], ["N", 0.0, 0.5, 0.4132], ["N", 0.1667, 0.8333, 0.4132], ["N", 0.0, 0.0, 0.4132], ["N", 0.1667, 0.3333, 0.4132], ["N", 0.3333, 0.6667, 0.4132], ["N", 0.3333, 0.1667, 0.4132], ["N", 0.5, 0.5, 0.4132], ["N", 0.6667, 0.8333, 0.4132], ["N", 0.5, 0.0, 0.4132], ["N", 0.6667, 0.3333, 0.4132], ["N", 0.8333, 0.6667, 0.4132], ["N", 0.8333, 0.1667, 0.4132], ["Ga", 0.0, 0.5, 0.372], ["Ga", 0.1667, 0.8333, 0.372], ["Ga", 0.0, 0.0, 0.372], ["Ga", 0.1667, 0.3333, 0.372], ["Ga", 0.3333, 0.6667, 0.372], ["Ga", 0.3333, 0.1667, 0.372], ["Ga", 0.5, 0.5, 0.372], ["Ga", 0.6667, 0.8333, 0.372], ["Ga", 0.5, 0.0, 0.372], ["Ga", 0.6667, 0.3333, 0.372], ["Ga", 0.8333, 0.6667, 0.372], ["Ga", 0.8333, 0.1667, 0.372], ["N", 0.1667, 0.6667, 0.3585], ["N", 0.3333, 1.0, 0.3585], ["N", 0.1667, 0.1667, 0.3585], ["N", 0.3333, 0.5, 0.3585], ["N", 0.5, 0.8333, 0.3585], ["N", 0.5, 0.3333, 0.3585], ["N", 0.6667, 0.6667, 0.3585], ["N", 0.8333, 1.0, 0.3585], ["N", 0.6667, 0.1667, 0.3585], ["N", 0.8333, 0.5, 0.3585], ["N", 0.0, 0.8333, 0.3585], ["N", 1.0, 0.3333, 0.3585], ["H", 0.3333, 1.0, 0.337], ["H", 0.1667, 0.1667, 0.337], ["H", 0.3333, 0.5, 0.337], ["H", 0.5, 0.8333, 0.337], ["H", 0.6667, 0.6667, 0.337], ["H", 0.6667, 0.1667, 0.337], ["H", 0.8333, 0.5, 0.337], ["H", 0.0, 0.8333, 0.337], ["H", 1.0, 0.3333, 0.337], ["Ga", 0.995, 0.4989, 0.998], ["Ga", 0.1664, 0.8317, 0.0079], ["Ga", 0.0042, 0.0037, 0.999], ["Ga", 0.1686, 0.3357, 0.9999], ["Ga", 0.3344, 0.6672, 0.0005], ["Ga", 0.3337, 0.1656, 0.9976], ["Ga", 0.5005, 0.4983, 0.0011], ["Ga", 0.6685, 0.8304, 0.9998], ["Ga", 0.5029, 0.9987, 0.9987], ["Ga", 0.6644, 0.3275, 0.0006], ["Ga", 0.8308, 0.6667, 0.0], ["Ga", 0.8325, 0.1662, 0.9985], ["N", 0.1639, 0.6632, 0.0136], ["N", 0.3347, 1.0, 0.0127], ["N", 0.1699, 0.1681, 0.0128], ["N", 0.333, 0.5001, 0.0142], ["N", 0.5024, 0.8333, 0.0133], ["N", 0.4973, 0.3284, 0.0134], ["N", 0.6666, 0.6658, 0.0144], ["N", 0.8353, 0.9984, 0.0129], ["N", 0.6667, 0.1632, 0.014], ["N", 0.8314, 0.4997, 0.0131], ["N", 1.0, 0.8346, 0.0136], ["N", 0.9998, 0.3351, 0.0126], ["Ga", 0.1661, 0.6637, 0.0554], ["Ga", 0.3362, 0.0028, 0.055], ["Ga", 0.1675, 0.1671, 0.0541], ["Ga", 0.3332, 0.4996, 0.0548], ["Ga", 0.5009, 0.8337, 0.0544], ["Ga", 0.4997, 0.3327, 0.0544], ["Ga", 0.6664, 0.6667, 0.0549], ["Ga", 0.8334, 0.0, 0.0541], ["Ga", 0.6674, 0.1663, 0.0545], ["Ga", 0.8332, 0.4998, 0.0543], ["Ga", 0.9979, 0.8337, 0.0554], ["Ga", 0.9997, 0.3332, 0.0539], ["N", 0.0, 0.5, 0.0681], ["N", 0.1667, 0.8333, 0.0681], ["N", 0.0, 0.0, 0.0681], ["N", 0.1667, 0.3333, 0.0681], ["N", 0.3333, 0.6667, 0.0681], ["N", 0.3333, 0.1667, 0.0681], ["N", 0.5, 0.5, 0.0681], ["N", 0.6667, 0.8333, 0.0681], ["N", 0.5, 0.0, 0.0681], ["N", 0.6667, 0.3333, 0.0681], ["N", 0.8333, 0.6667, 0.0681], ["N", 0.8333, 0.1667, 0.0681], ["Ga", 0.0, 0.5, 0.1094], ["Ga", 0.1667, 0.8333, 0.1094], ["Ga", 0.0, 0.0, 0.1094], ["Ga", 0.1667, 0.3333, 0.1094], ["Ga", 0.3333, 0.6667, 0.1094], ["Ga", 0.3333, 0.1667, 0.1094], ["Ga", 0.5, 0.5, 0.1094], ["Ga", 0.6667, 0.8333, 0.1094], ["Ga", 0.5, 0.0, 0.1094], ["Ga", 0.6667, 0.3333, 0.1094], ["Ga", 0.8333, 0.6667, 0.1094], ["Ga", 0.8333, 0.1667, 0.1094], ["N", 0.1667, 0.6667, 0.1228], ["N", 0.3333, 1.0, 0.1228], ["N", 0.1667, 0.1667, 0.1228], ["N", 0.3333, 0.5, 0.1228], ["N", 0.5, 0.8333, 0.1228], ["N", 0.5, 0.3333, 0.1228], ["N", 0.6667, 0.6667, 0.1228], ["N", 0.8333, 1.0, 0.1228], ["N", 0.6667, 0.1667, 0.1228], ["N", 0.8333, 0.5, 0.1228], ["N", 0.0, 0.8333, 0.1228], ["N", 1.0, 0.3333, 0.1228], ["Ga", 0.1667, 0.6667, 0.164], ["Ga", 0.3333, 1.0, 0.164], ["Ga", 0.1667, 0.1667, 0.164], ["Ga", 0.3333, 0.5, 0.164], ["Ga", 0.5, 0.8333, 0.164], ["Ga", 0.5, 0.3333, 0.164], ["Ga", 0.6667, 0.6667, 0.164], ["Ga", 0.8333, 1.0, 0.164], ["Ga", 0.6667, 0.1667, 0.164], ["Ga", 0.8333, 0.5, 0.164], ["Ga", 0.0, 0.8333, 0.164], ["Ga", 1.0, 0.3333, 0.164], ["N", 0.0, 0.5, 0.1775], ["N", 0.1667, 0.8333, 0.1775], ["N", 0.0, 0.0, 0.1775], ["N", 0.1667, 0.3333, 0.1775], ["N", 0.3333, 0.6667, 0.1775], ["N", 0.3333, 0.1667, 0.1775], ["N", 0.5, 0.5, 0.1775], ["N", 0.6667, 0.8333, 0.1775], ["N", 0.5, 0.0, 0.1775], ["N", 0.6667, 0.3333, 0.1775], ["N", 0.8333, 0.6667, 0.1775], ["N", 0.8333, 0.1667, 0.1775], ["Ga", 0.0, 0.5, 0.2187], ["Ga", 0.1667, 0.8333, 0.2187], ["Ga", 0.0, 0.0, 0.2187], ["Ga", 0.1667, 0.3333, 0.2187], ["Ga", 0.3333, 0.6667, 0.2187], ["Ga", 0.3333, 0.1667, 0.2187], ["Ga", 0.5, 0.5, 0.2187], ["Ga", 0.6667, 0.8333, 0.2187], ["Ga", 0.5, 0.0, 0.2187], ["Ga", 0.6667, 0.3333, 0.2187], ["Ga", 0.8333, 0.6667, 0.2187], ["Ga", 0.8333, 0.1667, 0.2187], ["N", 0.1667, 0.6667, 0.2322], ["N", 0.3333, 1.0, 0.2322], ["N", 0.1667, 0.1667, 0.2322], ["N", 0.3333, 0.5, 0.2322], ["N", 0.5, 0.8333, 0.2322], ["N", 0.5, 0.3333, 0.2322], ["N", 0.6667, 0.6667, 0.2322], ["N", 0.8333, 1.0, 0.2322], ["N", 0.6667, 0.1667, 0.2322], ["N", 0.8333, 0.5, 0.2322], ["N", 0.0, 0.8333, 0.2322], ["N", 1.0, 0.3333, 0.2322], ["H", 0.3333, 1.0, 0.2537], ["H", 0.1667, 0.1667, 0.2537], ["H", 0.3333, 0.5, 0.2537], ["H", 0.5, 0.8333, 0.2537], ["H", 0.6667, 0.6667, 0.2537], ["H", 0.6667, 0.1667, 0.2537], ["H", 0.8333, 0.5, 0.2537], ["H", 0.0, 0.8333, 0.2537], ["H", 1.0, 0.3333, 0.2537], ["Mg", 0.0012, 0.17, 0.9417], ["Mg", 0.147, 0.2944, 0.8755], ["O", 0.2832, 0.535, 0.7914], ["O", 0.7367, 0.3301, 0.6957], ["O", 0.1875, 0.1592, 0.9005], ["O", 0.9246, 0.6906, 0.7505], ["O", 0.8087, 0.4938, 0.8936], ["Y", 0.205, 0.5959, 0.8325], ["O", 0.5064, 0.0023, 0.9604], ["O", 0.4787, 0.0055, 0.6941], ["Y", 0.4854, 0.6431, 0.8758], ["Y", 0.5194, 0.1636, 0.9309], ["O", 0.4608, 0.8288, 0.7751], ["O", 0.9469, 0.1709, 0.8622], ["O", 0.7637, 0.7624, 0.8641], ["O", 0.3102, 0.408, 0.7], ["O", 0.0666, 0.9213, 0.8527], ["O", 0.3302, 0.666, 0.9623], ["O", 0.6636, 0.8508, 0.6305], ["Y", 0.7064, 0.9791, 0.7913], ["O", 0.6732, 0.8698, 0.692], ["Mg", 0.252, 0.6584, 0.7652], ["O", 0.6644, 0.3167, 0.9623], ["O", 0.7509, 0.4123, 0.7557], ["O", 0.9224, 0.8962, 0.6627], ["O", 0.6807, 0.7719, 0.7978], ["Y", 0.9295, 0.6913, 0.8742], ["O", 0.0087, 0.9743, 0.727], ["O", 0.0478, 0.3248, 0.9097], ["Y", 0.167, 0.477, 0.711], ["Mg", 0.6948, 0.6483, 0.8301], ["O", 0.2746, 0.4731, 0.8567], ["O", 0.031, 0.5101, 0.6845], ["O", 0.9961, 0.4016, 0.8111], ["O", 0.942, 0.1227, 0.7968], ["O", 0.1685, 0.3346, 0.9605], ["Mg", 0.474, 0.684, 0.8], ["O", 0.2342, 0.2206, 0.8363], ["O", 0.8348, 0.1515, 0.9606], ["O", 0.8555, 0.6381, 0.686], ["Y", 0.9224, 0.9678, 0.8759], ["O", 0.3675, 0.5365, 0.9152], ["O", 0.2106, 0.1404, 0.6774], ["O", 0.8429, 0.1494, 0.6287], ["O", 0.1581, 0.8408, 0.6848], ["Y", 0.3579, 0.3484, 0.9334], ["O", 0.7099, 0.3381, 0.6337], ["Y", 0.2248, 0.1832, 0.7244], ["Mg", 0.1171, 0.1039, 0.8053], ["O", 0.5499, 0.504, 0.855], ["O", 0.5678, 0.4927, 0.6777], ["O", 0.3099, 0.702, 0.7241], ["Y", 0.0221, 0.6842, 0.6524], ["O", 0.8598, 0.0197, 0.9154], ["Y", 0.3619, 0.3647, 0.6554], ["Y", 0.7094, 0.6222, 0.7699], ["O", 0.3313, 0.1519, 0.9578], ["Y", 0.8733, 0.0626, 0.7195], ["Mg", 0.989, 0.8479, 0.6962], ["Mg", 0.5594, 0.1699, 0.8209], ["O", 0.3453, 0.005, 0.9005], ["O", 0.1746, 0.8604, 0.6274], ["Mg", 0.436, 0.3023, 0.7752], ["O", 0.8264, 0.6503, 0.6293], ["O", 0.4452, 0.7477, 0.8392], ["O", 0.2331, 0.2351, 0.7728], ["Mg", 0.2967, 0.8698, 0.7125], ["Y", 0.0188, 0.1087, 0.653], ["O", 0.97, 0.8316, 0.9104], ["Y", 0.8908, 0.3367, 0.6552], ["Y", 0.5129, 0.9747, 0.8683], ["O", 0.5073, 0.1678, 0.7812], ["O", 0.02, 0.0069, 0.96], ["Y", 0.937, 0.5319, 0.7865], ["O", 0.9914, 0.5149, 0.9589], ["O", 0.4609, 0.3015, 0.7329], ["Y", 0.7958, 0.4991, 0.9392], ["Mg", 0.6963, 0.4378, 0.6669], ["O", 0.0218, 0.5145, 0.6276], ["Y", 0.0994, 0.333, 0.7764], ["Mg", 0.4861, 0.6566, 0.9466], ["Y", 0.8949, 0.5237, 0.7193], ["O", 0.1634, 0.3135, 0.6311], ["O", 0.8535, 0.6405, 0.8122], ["Mg", 0.8535, 0.847, 0.9421], ["O", 0.487, 0.9956, 0.6313], ["O", 0.8369, 0.6829, 0.9617], ["Mg", 0.385, 0.4093, 0.8304], ["O", 0.2669, 0.9693, 0.7425], ["O", 0.5293, 0.2214, 0.8571], ["Y", 0.1699, 0.9907, 0.9274], ["O", 0.3743, 0.9843, 0.8319], ["O", 0.6677, 0.8134, 0.9599], ["O", 0.7009, 0.0365, 0.7462], ["O", 0.664, 0.13, 0.9019], ["Y", 0.5377, 0.813, 0.7291], ["O", 0.062, 0.4977, 0.7503], ["O", 0.1581, 0.7129, 0.7936], ["Y", 0.2922, 0.0906, 0.861], ["Mg", 0.4991, 0.4788, 0.7149], ["Y", 0.6475, 0.999, 0.6593], ["Mg", 0.8628, 0.2035, 0.8957], ["Y", 0.5966, 0.2092, 0.7335], ["O", 0.1288, 0.9455, 0.7934], ["Mg", 0.0684, 0.7989, 0.8215], ["O", 0.8903, 0.1612, 0.6801], ["O", 0.5261, 0.4788, 0.7968], ["Y", 0.3333, 0.9464, 0.7864], ["Y", 0.7038, 0.7124, 0.6582], ["Y", 0.3246, 0.017, 0.6571], ["Y", 0.6605, 0.9782, 0.935], ["Mg", 0.8932, 0.2173, 0.828], ["O", 0.6858, 0.0947, 0.8266], ["O", 0.5367, 0.8369, 0.8989], ["O", 0.4971, 0.5013, 0.963], ["O", 0.064, 0.2591, 0.7312], ["Mg", 0.0683, 0.8843, 0.7557], ["O", 0.5354, 0.3545, 0.9143], ["O", 0.3628, 0.1939, 0.6295], ["O", 0.5005, 0.5418, 0.6283], ["Mg", 0.6152, 0.3953, 0.8771], ["O", 0.583, 0.6466, 0.7379], ["O", 0.086, 0.6768, 0.8512], ["Y", 0.1612, 0.5048, 0.9364]]}, "structure_after_r2scan": {"lattice_angstrom": [[9.567, 5.524, 0.0], [-9.567, 5.524, 0.0], [0.0, 0.0, 47.501]], "sites_fractional": [["Ga", 0.9996, 0.5009, 0.59], ["Ga", 0.1707, 0.841, 0.59], ["Ga", 0.0009, 0.9989, 0.581], ["Ga", 0.161, 0.3326, 0.5927], ["Ga", 0.3337, 0.6671, 0.5843], ["Ga", 0.342, 0.1742, 0.5917], ["Ga", 0.5019, 0.5075, 0.5919], ["Ga", 0.6656, 0.8342, 0.5925], ["Ga", 0.4972, 0.0023, 0.5929], ["Ga", 0.6713, 0.3379, 0.5951], ["Ga", 0.8301, 0.6662, 0.5913], ["Ga", 0.8312, 0.1666, 0.5901], ["N", 0.168, 0.671, 0.5769], ["N", 0.336, 0.006, 0.5768], ["N", 0.1697, 0.1694, 0.5774], ["N", 0.328, 0.4968, 0.5771], ["N", 0.5005, 0.8363, 0.5775], ["N", 0.5074, 0.3419, 0.5784], ["N", 0.6673, 0.6718, 0.577], ["N", 0.8323, 0.9993, 0.5764], ["N", 0.6641, 0.1683, 0.5783], ["N", 0.8328, 0.5013, 0.5774], ["N", 0.9994, 0.831, 0.576], ["N", 0.9991, 0.3334, 0.5768], ["Ga", 0.1654, 0.6668, 0.5355], ["Ga", 0.3347, 0.0015, 0.5363], ["Ga", 0.1703, 0.1699, 0.5356], ["Ga", 0.333, 0.498, 0.5358], ["Ga", 0.5018, 0.8359, 0.536], ["Ga", 0.5029, 0.3352, 0.5373], ["Ga", 0.6668, 0.6673, 0.5366], ["Ga", 0.8306, 0.9998, 0.5351], ["Ga", 0.6655, 0.1679, 0.5372], ["Ga", 0.8318, 0.4989, 0.5367], ["Ga", 0.9992, 0.83, 0.5349], ["Ga", 0.0002, 0.3334, 0.5363], ["N", 0.0, 0.5, 0.5225], ["N", 0.1667, 0.8333, 0.5225], ["N", 0.0, 0.0, 0.5225], ["N", 0.1667, 0.3333, 0.5225], ["N", 0.3333, 0.6667, 0.5225], ["N", 0.3333, 0.1667, 0.5225], ["N", 0.5, 0.5, 0.5225], ["N", 0.6667, 0.8333, 0.5225], ["N", 0.5, 0.0, 0.5225], ["N", 0.6667, 0.3333, 0.5225], ["N", 0.8333, 0.6667, 0.5225], ["N", 0.8333, 0.1667, 0.5225], ["Ga", 0.0, 0.5, 0.4813], ["Ga", 0.1667, 0.8333, 0.4813], ["Ga", 0.0, 0.0, 0.4813], ["Ga", 0.1667, 0.3333, 0.4813], ["Ga", 0.3333, 0.6667, 0.4813], ["Ga", 0.3333, 0.1667, 0.4813], ["Ga", 0.5, 0.5, 0.4813], ["Ga", 0.6667, 0.8333, 0.4813], ["Ga", 0.5, 0.0, 0.4813], ["Ga", 0.6667, 0.3333, 0.4813], ["Ga", 0.8333, 0.6667, 0.4813], ["Ga", 0.8333, 0.1667, 0.4813], ["N", 0.1667, 0.6667, 0.4678], ["N", 0.3333, 1.0, 0.4678], ["N", 0.1667, 0.1667, 0.4678], ["N", 0.3333, 0.5, 0.4678], ["N", 0.5, 0.8333, 0.4678], ["N", 0.5, 0.3333, 0.4678], ["N", 0.6667, 0.6667, 0.4678], ["N", 0.8333, 1.0, 0.4678], ["N", 0.6667, 0.1667, 0.4678], ["N", 0.8333, 0.5, 0.4678], ["N", 0.0, 0.8333, 0.4678], ["N", 1.0, 0.3333, 0.4678], ["Ga", 0.1667, 0.6667, 0.4266], ["Ga", 0.3333, 1.0, 0.4266], ["Ga", 0.1667, 0.1667, 0.4266], ["Ga", 0.3333, 0.5, 0.4266], ["Ga", 0.5, 0.8333, 0.4266], ["Ga", 0.5, 0.3333, 0.4266], ["Ga", 0.6667, 0.6667, 0.4266], ["Ga", 0.8333, 1.0, 0.4266], ["Ga", 0.6667, 0.1667, 0.4266], ["Ga", 0.8333, 0.5, 0.4266], ["Ga", 0.0, 0.8333, 0.4266], ["Ga", 1.0, 0.3333, 0.4266], ["N", 0.0, 0.5, 0.4132], ["N", 0.1667, 0.8333, 0.4132], ["N", 0.0, 0.0, 0.4132], ["N", 0.1667, 0.3333, 0.4132], ["N", 0.3333, 0.6667, 0.4132], ["N", 0.3333, 0.1667, 0.4132], ["N", 0.5, 0.5, 0.4132], ["N", 0.6667, 0.8333, 0.4132], ["N", 0.5, 0.0, 0.4132], ["N", 0.6667, 0.3333, 0.4132], ["N", 0.8333, 0.6667, 0.4132], ["N", 0.8333, 0.1667, 0.4132], ["Ga", 0.0, 0.5, 0.372], ["Ga", 0.1667, 0.8333, 0.372], ["Ga", 0.0, 0.0, 0.372], ["Ga", 0.1667, 0.3333, 0.372], ["Ga", 0.3333, 0.6667, 0.372], ["Ga", 0.3333, 0.1667, 0.372], ["Ga", 0.5, 0.5, 0.372], ["Ga", 0.6667, 0.8333, 0.372], ["Ga", 0.5, 0.0, 0.372], ["Ga", 0.6667, 0.3333, 0.372], ["Ga", 0.8333, 0.6667, 0.372], ["Ga", 0.8333, 0.1667, 0.372], ["N", 0.1667, 0.6667, 0.3585], ["N", 0.3333, 1.0, 0.3585], ["N", 0.1667, 0.1667, 0.3585], ["N", 0.3333, 0.5, 0.3585], ["N", 0.5, 0.8333, 0.3585], ["N", 0.5, 0.3333, 0.3585], ["N", 0.6667, 0.6667, 0.3585], ["N", 0.8333, 1.0, 0.3585], ["N", 0.6667, 0.1667, 0.3585], ["N", 0.8333, 0.5, 0.3585], ["N", 0.0, 0.8333, 0.3585], ["N", 1.0, 0.3333, 0.3585], ["H", 0.3333, 1.0, 0.337], ["H", 0.1667, 0.1667, 0.337], ["H", 0.3333, 0.5, 0.337], ["H", 0.5, 0.8333, 0.337], ["H", 0.6667, 0.6667, 0.337], ["H", 0.6667, 0.1667, 0.337], ["H", 0.8333, 0.5, 0.337], ["H", 0.0, 0.8333, 0.337], ["H", 1.0, 0.3333, 0.337], ["Ga", 0.9947, 0.4983, 0.9985], ["Ga", 0.1661, 0.8308, 0.0075], ["Ga", 0.0041, 0.0016, 0.9992], ["Ga", 0.1686, 0.3341, 0.999], ["Ga", 0.3338, 0.6662, 0.0011], ["Ga", 0.3331, 0.1648, 0.9974], ["Ga", 0.4999, 0.4973, 0.0012], ["Ga", 0.6682, 0.8297, 0.9995], ["Ga", 0.5053, 0.997, 0.9982], ["Ga", 0.666, 0.3272, 0.0009], ["Ga", 0.8281, 0.6628, 0.0011], ["Ga", 0.8338, 0.1641, 0.9981], ["N", 0.1637, 0.6627, 0.014], ["N", 0.336, 0.9993, 0.0122], ["N", 0.1701, 0.1674, 0.0127], ["N", 0.3318, 0.4981, 0.0143], ["N", 0.5025, 0.8323, 0.0135], ["N", 0.4977, 0.3273, 0.0133], ["N", 0.6648, 0.6648, 0.0148], ["N", 0.8355, 0.9968, 0.013], ["N", 0.6681, 0.162, 0.0138], ["N", 0.8316, 0.4978, 0.0139], ["N", 0.9991, 0.832, 0.0138], ["N", 0.0004, 0.334, 0.0123], ["Ga", 0.166, 0.6638, 0.0554], ["Ga", 0.3365, 0.0028, 0.0546], ["Ga", 0.1676, 0.1674, 0.0539], ["Ga", 0.3327, 0.499, 0.0547], ["Ga", 0.5012, 0.8338, 0.0543], ["Ga", 0.4996, 0.3325, 0.0543], ["Ga", 0.6659, 0.6668, 0.055], ["Ga", 0.8332, 0.9998, 0.0539], ["Ga", 0.6676, 0.1659, 0.0543], ["Ga", 0.8333, 0.4995, 0.0546], ["Ga", 0.9979, 0.8335, 0.0553], ["Ga", 0.9998, 0.333, 0.0536], ["N", 0.0, 0.5, 0.0681], ["N", 0.1667, 0.8333, 0.0681], ["N", 0.0, 0.0, 0.0681], ["N", 0.1667, 0.3333, 0.0681], ["N", 0.3333, 0.6667, 0.0681], ["N", 0.3333, 0.1667, 0.0681], ["N", 0.5, 0.5, 0.0681], ["N", 0.6667, 0.8333, 0.0681], ["N", 0.5, 0.0, 0.0681], ["N", 0.6667, 0.3333, 0.0681], ["N", 0.8333, 0.6667, 0.0681], ["N", 0.8333, 0.1667, 0.0681], ["Ga", 0.0, 0.5, 0.1094], ["Ga", 0.1667, 0.8333, 0.1094], ["Ga", 0.0, 0.0, 0.1094], ["Ga", 0.1667, 0.3333, 0.1094], ["Ga", 0.3333, 0.6667, 0.1094], ["Ga", 0.3333, 0.1667, 0.1094], ["Ga", 0.5, 0.5, 0.1094], ["Ga", 0.6667, 0.8333, 0.1094], ["Ga", 0.5, 0.0, 0.1094], ["Ga", 0.6667, 0.3333, 0.1094], ["Ga", 0.8333, 0.6667, 0.1094], ["Ga", 0.8333, 0.1667, 0.1094], ["N", 0.1667, 0.6667, 0.1228], ["N", 0.3333, 1.0, 0.1228], ["N", 0.1667, 0.1667, 0.1228], ["N", 0.3333, 0.5, 0.1228], ["N", 0.5, 0.8333, 0.1228], ["N", 0.5, 0.3333, 0.1228], ["N", 0.6667, 0.6667, 0.1228], ["N", 0.8333, 1.0, 0.1228], ["N", 0.6667, 0.1667, 0.1228], ["N", 0.8333, 0.5, 0.1228], ["N", 0.0, 0.8333, 0.1228], ["N", 1.0, 0.3333, 0.1228], ["Ga", 0.1667, 0.6667, 0.164], ["Ga", 0.3333, 1.0, 0.164], ["Ga", 0.1667, 0.1667, 0.164], ["Ga", 0.3333, 0.5, 0.164], ["Ga", 0.5, 0.8333, 0.164], ["Ga", 0.5, 0.3333, 0.164], ["Ga", 0.6667, 0.6667, 0.164], ["Ga", 0.8333, 1.0, 0.164], ["Ga", 0.6667, 0.1667, 0.164], ["Ga", 0.8333, 0.5, 0.164], ["Ga", 0.0, 0.8333, 0.164], ["Ga", 1.0, 0.3333, 0.164], ["N", 0.0, 0.5, 0.1775], ["N", 0.1667, 0.8333, 0.1775], ["N", 0.0, 0.0, 0.1775], ["N", 0.1667, 0.3333, 0.1775], ["N", 0.3333, 0.6667, 0.1775], ["N", 0.3333, 0.1667, 0.1775], ["N", 0.5, 0.5, 0.1775], ["N", 0.6667, 0.8333, 0.1775], ["N", 0.5, 0.0, 0.1775], ["N", 0.6667, 0.3333, 0.1775], ["N", 0.8333, 0.6667, 0.1775], ["N", 0.8333, 0.1667, 0.1775], ["Ga", 0.0, 0.5, 0.2187], ["Ga", 0.1667, 0.8333, 0.2187], ["Ga", 0.0, 0.0, 0.2187], ["Ga", 0.1667, 0.3333, 0.2187], ["Ga", 0.3333, 0.6667, 0.2187], ["Ga", 0.3333, 0.1667, 0.2187], ["Ga", 0.5, 0.5, 0.2187], ["Ga", 0.6667, 0.8333, 0.2187], ["Ga", 0.5, 0.0, 0.2187], ["Ga", 0.6667, 0.3333, 0.2187], ["Ga", 0.8333, 0.6667, 0.2187], ["Ga", 0.8333, 0.1667, 0.2187], ["N", 0.1667, 0.6667, 0.2322], ["N", 0.3333, 1.0, 0.2322], ["N", 0.1667, 0.1667, 0.2322], ["N", 0.3333, 0.5, 0.2322], ["N", 0.5, 0.8333, 0.2322], ["N", 0.5, 0.3333, 0.2322], ["N", 0.6667, 0.6667, 0.2322], ["N", 0.8333, 1.0, 0.2322], ["N", 0.6667, 0.1667, 0.2322], ["N", 0.8333, 0.5, 0.2322], ["N", 0.0, 0.8333, 0.2322], ["N", 1.0, 0.3333, 0.2322], ["H", 0.3333, 1.0, 0.2537], ["H", 0.1667, 0.1667, 0.2537], ["H", 0.3333, 0.5, 0.2537], ["H", 0.5, 0.8333, 0.2537], ["H", 0.6667, 0.6667, 0.2537], ["H", 0.6667, 0.1667, 0.2537], ["H", 0.8333, 0.5, 0.2537], ["H", 0.0, 0.8333, 0.2537], ["H", 1.0, 0.3333, 0.2537], ["Mg", 0.0013, 0.1669, 0.9392], ["Mg", 0.122, 0.2922, 0.8798], ["O", 0.2584, 0.5084, 0.7878], ["O", 0.715, 0.3173, 0.6965], ["O", 0.1798, 0.1657, 0.9015], ["O", 0.9136, 0.6783, 0.7497], ["O", 0.8211, 0.4591, 0.8914], ["Y", 0.1972, 0.5755, 0.8307], ["O", 0.5184, 0.0003, 0.96], ["O", 0.4601, 0.0012, 0.6926], ["Y", 0.4824, 0.6395, 0.8747], ["Y", 0.5177, 0.1613, 0.9329], ["O", 0.4465, 0.8052, 0.775], ["O", 0.9253, 0.1766, 0.8646], ["O", 0.7573, 0.7466, 0.8659], ["O", 0.2927, 0.3953, 0.7], ["O", 0.0534, 0.9094, 0.8561], ["O", 0.3272, 0.6649, 0.9631], ["O", 0.6664, 0.8526, 0.6304], ["Y", 0.6891, 0.9512, 0.7916], ["O", 0.6296, 0.8384, 0.6901], ["Mg", 0.2348, 0.6421, 0.7641], ["O", 0.6715, 0.319, 0.9629], ["O", 0.7312, 0.402, 0.7564], ["O", 0.8931, 0.9015, 0.6727], ["O", 0.6762, 0.7526, 0.7974], ["Y", 0.9299, 0.6815, 0.8754], ["O", 0.0057, 0.9618, 0.7288], ["O", 0.0277, 0.3292, 0.9113], ["Y", 0.1461, 0.4599, 0.7105], ["Mg", 0.6869, 0.6374, 0.8308], ["O", 0.2559, 0.4486, 0.8574], ["O", 0.0126, 0.4978, 0.6844], ["O", 0.9798, 0.3843, 0.8105], ["O", 0.9283, 0.1023, 0.7991], ["O", 0.1693, 0.3321, 0.9596], ["Mg", 0.4601, 0.6389, 0.7953], ["O", 0.2531, 0.2032, 0.8298], ["O", 0.8408, 0.145, 0.9605], ["O", 0.8408, 0.6242, 0.6853], ["Y", 0.8984, 0.9639, 0.8736], ["O", 0.3668, 0.54, 0.9152], ["O", 0.192, 0.1319, 0.6755], ["O", 0.8342, 0.1484, 0.6279], ["O", 0.1437, 0.8313, 0.6848], ["Y", 0.362, 0.3505, 0.9323], ["O", 0.7023, 0.3442, 0.6337], ["Y", 0.204, 0.1741, 0.7232], ["Mg", 0.1071, 0.0891, 0.803], ["O", 0.5441, 0.4912, 0.8567], ["O", 0.5509, 0.4845, 0.6783], ["O", 0.2933, 0.6827, 0.7231], ["Y", 0.0111, 0.6737, 0.6527], ["O", 0.8692, 0.9865, 0.9168], ["Y", 0.3454, 0.3565, 0.6553], ["Y", 0.6991, 0.6005, 0.7701], ["O", 0.3311, 0.1518, 0.9575], ["Y", 0.8568, 0.0286, 0.716], ["Mg", 0.9741, 0.8281, 0.6989], ["Mg", 0.5491, 0.1614, 0.8199], ["O", 0.3465, 0.0125, 0.9012], ["O", 0.1622, 0.8544, 0.6277], ["Mg", 0.4057, 0.2839, 0.7771], ["O", 0.8323, 0.6738, 0.6293], ["O", 0.4349, 0.6985, 0.8343], ["O", 0.2062, 0.2139, 0.7702], ["Mg", 0.2849, 0.8533, 0.7115], ["Y", 0.9944, 0.0962, 0.6521], ["O", 0.975, 0.7874, 0.9154], ["Y", 0.8726, 0.3269, 0.6554], ["Y", 0.5223, 0.9966, 0.8693], ["O", 0.4886, 0.1548, 0.7812], ["O", 0.0232, 0.9977, 0.9608], ["Y", 0.9252, 0.517, 0.7866], ["O", 0.9921, 0.517, 0.9597], ["O", 0.4385, 0.2886, 0.7337], ["Y", 0.7976, 0.498, 0.9384], ["Mg", 0.6779, 0.4267, 0.6687], ["O", 0.0116, 0.5061, 0.6278], ["Y", 0.0726, 0.3091, 0.7746], ["Mg", 0.4842, 0.6568, 0.9474], ["Y", 0.8772, 0.5071, 0.7197], ["O", 0.1497, 0.3047, 0.6309], ["O", 0.8433, 0.6236, 0.8132], ["Mg", 0.8543, 0.8342, 0.9429], ["O", 0.4754, 0.9885, 0.631], ["O", 0.8188, 0.6666, 0.9632], ["Mg", 0.3774, 0.3988, 0.8326], ["O", 0.2608, 0.9388, 0.7442], ["O", 0.5301, 0.2102, 0.8576], ["Y", 0.1614, 0.9881, 0.9264], ["O", 0.3678, 0.9711, 0.8332], ["O", 0.6654, 0.8132, 0.96], ["O", 0.697, 0.9972, 0.7462], ["O", 0.6674, 0.141, 0.9035], ["Y", 0.5204, 0.7892, 0.73], ["O", 0.0395, 0.4803, 0.7492], ["O", 0.1448, 0.6947, 0.7939], ["Y", 0.2821, 0.0769, 0.8597], ["Mg", 0.4794, 0.4652, 0.7155], ["Y", 0.628, 0.9879, 0.6603], ["Mg", 0.8555, 0.2864, 0.8915], ["Y", 0.5708, 0.1994, 0.7339], ["O", 0.1204, 0.9281, 0.7947], ["Mg", 0.0572, 0.782, 0.8224], ["O", 0.8614, 0.1455, 0.6794], ["O", 0.5047, 0.4678, 0.7971], ["Y", 0.3249, 0.9267, 0.7875], ["Y", 0.6883, 0.7054, 0.6592], ["Y", 0.3108, 0.0115, 0.6574], ["Y", 0.6776, 0.9843, 0.9326], ["Mg", 0.8774, 0.2014, 0.8277], ["O", 0.6709, 0.0798, 0.8259], ["O", 0.5564, 0.8491, 0.8945], ["O", 0.4895, 0.4985, 0.9635], ["O", 0.0389, 0.2382, 0.7289], ["Mg", 0.0644, 0.8694, 0.7565], ["O", 0.5521, 0.3645, 0.9159], ["O", 0.3599, 0.1931, 0.6297], ["O", 0.49, 0.5387, 0.6286], ["Mg", 0.6141, 0.3839, 0.8773], ["O", 0.5654, 0.6258, 0.74], ["O", 0.0853, 0.6652, 0.8519], ["Y", 0.1604, 0.5065, 0.937]]}, "definitions": "The barrier for holes is the channel's valence edge less the insulator's, and that for electrons is the insulator's conduction edge less the channel's. By our own rule, the glass's valence edge passes over one filled level for every 20 anions, which in oxides usually puts it 0.2 to 0.7 eV under the highest, and with nitrogen can put it further. Its conduction edge passes over up to as many empty levels that are spread over fewer than ten atoms.", "run_times": ["r²SCAN and HSE06 on the channel's crystal (4 atoms): 11 s on 16 vCPUs (Intel Xeon).", "melt, quench and vibrations of the glass with PET-MAD, 6 runs (108 atoms): 1,832 to 1,926 s each on 4 vCPUs (AMD EPYC).", "r²SCAN relaxation of the glass in the DFT code, 6 runs (108 atoms): 109 to 269 s each on 16 vCPUs (AMD EPYC, Intel Xeon).", "levels of the glass in the DFT code, once with HSE06 and twice with dielectric-dependent PBE0, 6 runs (108 atoms): 342 to 834 s each on 16 vCPUs (AMD EPYC, Intel Xeon).", "melt and quench of the insulator on the channel with PET-MAD, 10 runs (292 atoms): 548 to 1,705 s each on 16 vCPUs (AMD EPYC, Intel Xeon).", "r²SCAN relaxation of the stack in the DFT code, 10 runs (382 atoms): 461 to 1,445 s each on 16 vCPUs (Intel Xeon)."]}